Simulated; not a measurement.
{"formula": "NaY2AgS4", "space_group": "Imma", "property": "effective masses", "method": {"name": "r²SCAN without spin–orbit coupling or phonons, as the bare bands' conductivity masses, averaged over each edge's carriers at 300 K", "program": "The DFT code and BoltzTraP2 26.3.1", "known_error": "In our tests against HSE06 with spin–orbit coupling, r²SCAN's mean masses were 8% off for the electrons of 12 semiconductors and 13% off for the holes of nine, which were mostly too light."}, "notes": ["A carrier's mass is the harmonic mean over directions.", "The distance to the next band is the least at one k-point, among the states within 0.1 eV of the edge.", "Coordinates of k are in the reciprocal axes of the conventional cell.", "The remaining notes are on the crystal's structure and ground state.", "r²SCAN puts Cu's and Ag's filled d levels too high, so such a compound's gap is typically 0.6 to 1.1 eV too narrow, and can close."], "values": {"electron_mass_mₑ": 0.66, "electron_masses_by_direction_mₑ": {"along b": 0.61, "along a": 0.64, "along c": 0.75}, "electron_density_of_states_mass_mₑ": 0.75, "effective_density_of_conduction_states_at_300_K_per_cm3": 1.6e+19, "conduction_bottom_at": "Γ", "distance_to_the_next_conduction_band_eV": 0.02, "hole_mass_mₑ": 0.71, "hole_masses_by_direction_mₑ": {"along c": 0.46, "along a": 0.98, "along b": 1.0}, "hole_density_of_states_mass_mₑ": 1.5, "effective_density_of_valence_states_at_300_K_per_cm3": 4.7e+19, "valence_top_at": "zone-boundary point k = (0.5, 0, 0.5)", "distance_to_the_next_valence_band_eV": 0.03}, "structure": {"cell": {"a": 7.854, "b": 7.988, "c": 11.247}, "sites": [["Na", "4c", 0.25, 0.25, 0.25], ["Ag", "4a", 0, 0, 0], ["Y", "4b", 0, 0, 0.5], ["Y", "4d", 0.25, 0.25, 0.75], ["S", "8h", 0, 0.0117, 0.7435], ["S", "8i", 0.2419, 0.25, 0.5054]], "relaxed_in": "r²SCAN", "starting_structure": "a calculated one from the Alexandria database"}, "ground_state": {"method": "r²SCAN", "program": "dft", "energy_above_hull_meV_per_atom": 22, "magnetic_order": "none"}, "run_times": {"this_property": ["r²SCAN single point with band energies (16 atoms, 3×3×3 k-mesh, bands at 33 k-points): 23 s on 4 vCPUs (Intel Xeon).", "r²SCAN single point with band energies, 5 runs (16 atoms, 3×3×3 k-mesh): from 19 s (bands at 199 k-points) to 29 s (bands at 320 k-points) on 16 vCPUs (Intel Xeon), summing to 2.0 min.", "BoltzTraP2, band interpolation and Boltzmann transport (16 atoms, 7 bands, 652 irreducible k-points): 11 s on 4 vCPUs (AMD EPYC).", "Together these used 34 vCPU-minutes."]}}